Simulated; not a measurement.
{"formula": "Sc2ZrTiN4", "space_group": "P2/m", "property": "relaxed structure and formation energy", "method": {"name": "r²SCAN", "program": "dft", "known_error": "On compounds other than oxides and halides in our tests, it missed measured formation enthalpies by 0.06 eV per atom and volumes by 1.6% on average. Its competing phases and elements may have used any of our builds. Put on one zero, their energies agreed within 0.13 meV per atom in nine of ten, but about one magnetic run in fifty ended in another state."}, "notes": ["A learned potential took the relaxation's first steps, and DFT finished it. No distortion of lower symmetry was looked for, except any that an order of spins or orbitals brings, so the crystal may be unstable against one.", "The hull is built from a list of measured and predicted phases of these elements, in the same method. Most of those were relaxed by a learned potential and then loosely by DFT, which in a few left the potential's cell as it was.", "In our tests the cohesive energies of 22 transition metals missed by 0.4 eV per atom on average, and a compound carries its elements' errors in proportion.", "The states at the Fermi level are averaged over about 0.1 eV.", "A label such as Sc1 counts that element's sites, in the structure's order.", "Our list of phases has no other structure of this formula, so none was compared."], "values": {"formation_energy_eV_per_atom": -2.059, "energy_above_hull_meV_per_atom": 35, "cohesive_energy_eV_per_atom": 6.76, "band_gap_eV": 0.0, "states_at_fermi_level_per_eV_per_atom": 0.28, "unenhanced_sommerfeld_coefficient_mJ_per_K2_per_mol_of_atoms": 0.67, "density_g_per_cm3": 5.36, "volume_Å3_per_atom": 11.04, "magnetic_order": "none", "dimensions_of_bonding": 3, "is_polar": false, "nearest_neighbours_Å": {"Ti–N": 2.19, "Sc–N": 2.22, "Zr–N": 2.23}, "neighbours": {"Sc1": "6 N (2 at 2.26 and 4 at 2.27 Å), 6 Sc (4 at 3.14 and 2 at 3.15 Å), 2 Ti at 3.15 Å and 4 Zr at 3.16 Å [ScN₆ octahedron]", "Sc2": "6 N at 2.22 Å, 6 Sc (4 at 3.14 and 2 at 3.15 Å), 2 Zr at 3.15 Å and 4 Ti at 3.16 Å [ScN₆ octahedron]", "Zr": "6 N at 2.23 Å, 4 Ti at 3.14 Å, 2 Zr at 3.15 Å and 6 Sc (2 at 3.15 and 4 at 3.16 Å) [ZrN₆ octahedron]", "Ti": "6 N at 2.19 Å, 4 Zr at 3.14 Å, 2 Ti at 3.15 Å and 6 Sc (2 at 3.15 and 4 at 3.16 Å) [TiN₆ octahedron]", "N1": "1 Ti at 2.19 Å, 3 Sc (2 at 2.22 and 1 at 2.26 Å) and 2 Zr at 2.23 Å", "N2": "2 Ti at 2.19 Å, 3 Sc (1 at 2.22 and 2 at 2.27 Å) and 1 Zr at 2.23 Å"}, "lowest_mixture_of_other_formulas": [{"formula": "Sc2ZrN3", "space_group": "Immm", "share_of_atoms": 0.75, "formation_energy_eV_per_atom": -2.145, "structure_is_from": "Alexandria"}, {"formula": "TiN", "space_group": "Fm-3m", "share_of_atoms": 0.25, "formation_energy_eV_per_atom": -1.943, "structure_is_from": "the Materials Project"}], "energy_above_that_mixture_meV_per_atom": 35}, "structure": {"cell": {"a": 5.439, "b": 3.148, "c": 5.47, "beta": 109.37}, "sites": [["Sc", "1a", 0, 0, 0], ["Sc", "1e", 0.5, 0.5, 0], ["Zr", "1f", 0, 0.5, 0.5], ["Ti", "1g", 0.5, 0, 0.5], ["N", "2m", 0.2551, 0, 0.7464], ["N", "2n", 0.2591, 0.5, 0.2584]], "relaxed_in": "r²SCAN", "before_relaxation": {"source": "a calculated one from the Alexandria database", "space_group": "P2/m", "cell": {"a": 5.463, "b": 3.165, "c": 5.502, "beta": 109.35}, "sites": [["Sc", "1a", 0, 0, 0], ["Sc", "1e", 0.5, 0.5, 0], ["Zr", "1f", 0, 0.5, 0.5], ["Ti", "1g", 0.5, 0, 0.5], ["N", "2m", 0.2567, 0, 0.7476], ["N", "2n", 0.2593, 0.5, 0.2577]]}}, "notes_on_the_results": {"notes": ["Through its 6 N, Sc1 shares edges with 6 Sc, 4 Zr and 2 Ti, and corners with 6 Ti. Through its 6 N, Sc2 shares edges with 6 Sc, 2 Zr and 4 Ti, and corners with 6 Zr. Through its 6 N, Zr shares edges with 6 Sc, 2 Zr and 4 Ti, and corners with 6 Sc. Through its 6 N, Ti shares edges with 6 Sc, 4 Zr and 2 Ti, and corners with 6 Sc.", "The formation energy is relative to hcp Sc (ferromagnetic in r²SCAN, unlike the real metal; the moments lower that metal by about 40 meV per Sc atom), ω-Zr (lower in r²SCAN than its usual form), ω-Ti (lower in r²SCAN than its usual form) and N₂ molecules.", "No lower state came from starting with parallel or opposed spins."]}, "run_times": {"relaxation_and_ground_state": ["The learned potential PET-MAD, first guess at the structure, which DFT may not use (8 atoms): 15 s on 4 vCPUs (AMD EPYC).", "r²SCAN single point, 7 runs (8 atoms): from 8 s (384 k-points, light settings) to 15 s (336 k-points, spin-polarised, light settings) on 4 vCPUs (AMD EPYC), summing to 79 s.", "r²SCAN single point, 6 runs: from 9 s (16 atoms, 192 k-points, spin-polarised, light settings) to 13 s (16 atoms, 210 k-points, spin-polarised, light settings) on 16 vCPUs (AMD EPYC), summing to 65 s.", "r²SCAN relaxation (8 atoms, 420 k-points, 5 steps): 9 s on 16 vCPUs (AMD EPYC).", "r²SCAN single point with band energies (8 atoms, 490 k-points, bands at 694 k-points): 10 s on 16 vCPUs (AMD EPYC).", "Together these used 29 vCPU-minutes."]}}